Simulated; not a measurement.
{"material": "amorphous SiO₂/largely crystalline HfO₂ with an oxide layer of 50% Nb and 50% Tb", "family": "dipole layers between amorphous silica and largely crystalline hafnia", "design": {"dopant": "Nb", "codopant": "Tb", "share": 50}, "added_cations_1e14_per_cm2": {"Nb": 3.63, "Tb": 3.63}, "method": "Learned potentials made this structure. NEP89 quenched the two films, and PET-MAD relaxed them, and then, with every mass set to 25 u, melted the middle of the stack at 5000 K, held it at 3200 K for 4.5 ps, cooled it to 1400 K in 9 ps and then to 100 K, and relaxed it. r²SCAN in our DFT code at 500 eV (PAW, Γ point, dipole correction) then relaxed it for up to 12 steps, towards 0.12 eV/Å. Atoms tagged 0 stayed where the potentials put them, and those tagged 2 moved as one body. The undoped stacks' and crystalline oxides' values were calculated beforehand in our DFT code, with the same PAW files. A threshold shift is the vacuum step of a blank, which is the same stack with a layer of HfO₂, less this stack's. The learned potential is poor for open 4f shells, so it melted Y in place of Tb, and only the DFT relaxation tells the two apart. There Tb is trivalent, with its 4f electrons held in the core, so their levels are left out of the gap.", "check_against_measurements": "This method missed its check: for six elements, differences between mean shifts were 0.32 V off, where 0.25 was allowed and predicting no change gives 0.44. That supports a large change's direction, and not its size. The other quantities are unchecked. No measured shift was compared for Nb. No measured shift was compared for Tb.", "limits": "There is no silicon channel, gate metal or fixed charge, and the layer was put at the interface by hand. The potentials have no explicit long-range electrostatics. PET-MAD's energies favour large dipoles more than r²SCAN's do, so it probably exaggerates differences between layers. The slab's free faces can set its gap. The melt's height is fixed by an assumed volume for each oxide, which the added thickness mostly repeats.", "note": "This is one small glass. Its step scatters from glass to glass by 0.6 to 1.2 V, depending on the layer, so only the mean of many is a prediction. A state's shares are as our DFT code divides it among the atoms, and another division would give other shares.", "caution": "Some of these results are doubtful; see the notes after them.", "zero_of_the_shifts": "The blank only adds HfO₂ to HfO₂, which should shift nothing, yet its vacuum step lies 0.26 ± 0.05 V from that of the stack with no layer, for an unknown cause. So the zero of these shifts is unsure by about that much, and those from the blank were mostly more negative than the measured ones. This layer's mean shift is negative from the blank and positive from the stack with no layer, so the calculation doesn't show which way it moves a threshold.", "threshold_shift_of_all_cells_V": {"mean": -0.138, "standard_error": 0.072, "cells": 128, "mean_from_the_stack_with_no_layer": 0.127}, "r2SCAN": {"vacuum_step_hafnia_less_silica_eV": -2.529, "slab_gap_eV": 2.223, "highest_filled_state_shares": {"Si": 0.04, "O": 0.95, "Hf": 0.0, "Tb": 0.01, "Nb": 0.01}, "lowest_empty_state_shares": {"Si": 0.0, "O": 0.33, "Hf": 0.04, "Tb": 0.01, "Nb": 0.62}, "threshold_shift_V": 0.224, "largest_force_left_eV_per_angstrom": 0.109, "dopants": {"Nb": {"effective_coordination_number": 5.18, "oxygen_bond_angstrom": 1.964, "share_of_its_oxygens_on_Si": 0.15, "share_of_its_oxygens_on_Hf": 0.65}, "Tb": {"effective_coordination_number": 5.07, "oxygen_bond_angstrom": 2.302, "share_of_its_oxygens_on_Si": 0.52, "share_of_its_oxygens_on_Hf": 0.33}}, "Si_O_Si_bridges": 42, "oxygens_on_one_Si": 12, "O_O_bonds": 0}, "structure_from_the_learned_potentials": {"cell_angstrom": [10.5, 10.5, 30.0], "elements": "Si O Si Si Si O O Si O O Si O O O O O Si O Si O O O O Si O Si Si O O O O Si O O O Si Si Si O O O Si Si Si Si O Si O O O O O O Si O O Si O O O O O O O O O Si O O Si O O Hf Hf O O O O Hf O Hf O O O O O O O Hf O O O O Hf Hf O O O Hf Hf O O Hf Hf O O O Hf O O O O O O O Hf Hf O Hf O O O O O O O O Hf O Hf O Hf Hf O O Hf O Hf O Hf O Hf Hf O O O O O Tb O O O O Tb O Nb Tb O Nb O O O O O Nb Tb Nb O", "tags": "000101000001100001110101011000110100001110110110101011000011010011101011212221211122111211212222122122212211221122212211112211121211211221221111111111111111111111111111", "positions_angstrom": [[4.517, 4.554, 6.474], [3.075, 4.313, 7.167], [4.161, 9.939, 6.491], [7.414, 0.664, 12.397], [8.043, 7.101, 6.556], [4.275, 0.661, 10.538], [4.951, 3.144, 5.817], [3.866, 0.668, 8.972], [1.1, 3.578, 8.834], [8.564, 9.489, 8.922], [5.426, 1.963, 6.834], [10.079, 0.728, 10.643], [2.194, 3.004, 14.508], [9.339, 2.092, 8.562], [1.422, 2.11, 6.726], [8.844, 5.83, 5.96], [1.598, 0.598, 7.307], [7.484, 9.84, 13.424], [4.437, 1.247, 12.053], [9.759, 8.835, 11.333], [9.036, 8.365, 6.618], [3.704, 6.608, 11.756], [6.899, 2.22, 7.4], [7.148, 8.229, 13.087], [2.257, 0.732, 8.786], [5.344, 6.521, 11.516], [9.056, 9.968, 10.417], [7.51, 6.721, 8.054], [4.508, 1.939, 8.188], [8.569, 0.456, 6.665], [0.48, 6.216, 15.853], [2.348, 6.234, 12.664], [5.689, 4.797, 7.58], [1.996, 4.662, 12.373], [2.621, 10.382, 6.271], [6.006, 6.187, 8.353], [9.541, 4.578, 6.675], [8.461, 1.982, 7.181], [6.09, 8.008, 11.888], [5.654, 6.205, 9.927], [7.611, 10.464, 10.966], [9.264, 9.726, 7.455], [2.151, 3.149, 12.92], [9.781, 5.22, 16.043], [1.624, 3.633, 7.281], [4.004, 0.182, 13.19], [3.958, 10.114, 14.69], [5.227, 0.574, 6.019], [6.161, 5.505, 12.432], [0.638, 4.596, 6.416], [0.862, 2.236, 12.426], [5.017, 7.252, 7.632], [2.599, 6.554, 14.188], [10.148, 8.005, 12.697], [9.304, 4.631, 8.309], [4.519, 5.859, 5.483], [5.155, 7.275, 6.006], [0.322, 10.137, 7.5], [6.032, 1.488, 12.394], [7.617, 0.993, 16.233], [6.736, 7.377, 5.622], [9.196, 3.957, 14.975], [4.384, 8.617, 5.584], [4.37, 9.854, 8.13], [10.438, 8.784, 14.116], [9.702, 3.357, 10.774], [9.982, 1.996, 11.663], [8.979, 3.137, 6.159], [5.289, 10.342, 15.69], [10.008, 3.449, 9.194], [5.411, 6.262, 16.427], [8.587, 7.338, 12.951], [3.654, 2.868, 22.997], [1.862, 6.44, 20.417], [8.897, 1.457, 22.512], [3.656, 1.496, 24.472], [1.906, 3.986, 22.695], [3.715, 0.014, 20.452], [0.155, 2.871, 22.992], [7.183, 2.549, 20.821], [5.396, 1.112, 20.417], [8.348, 5.93, 16.155], [5.402, 1.457, 22.511], [3.652, 6.756, 24.442], [8.979, 10.222, 18.705], [0.168, 7.877, 20.776], [5.46, 7.857, 18.964], [1.909, 9.242, 22.683], [5.398, 6.438, 20.394], [0.116, 5.324, 20.721], [7.154, 4.316, 24.516], [7.078, 5.309, 20.684], [3.651, 4.314, 24.517], [0.157, 8.126, 22.963], [5.402, 5.464, 24.081], [8.903, 3.983, 22.7], [8.864, 2.42, 18.708], [3.66, 9.552, 24.501], [8.907, 0.201, 24.089], [8.949, 2.562, 16.472], [5.402, 3.984, 22.705], [0.156, 4.316, 24.51], [7.157, 8.122, 22.968], [3.543, 3.875, 19.179], [0.153, 6.756, 24.435], [5.4, 6.711, 22.489], [3.619, 2.552, 20.818], [8.877, 6.427, 20.422], [5.411, 9.24, 22.686], [1.906, 6.716, 22.485], [3.77, 8.386, 17.065], [0.154, 0.012, 20.504], [7.151, 1.498, 24.473], [0.158, 9.553, 24.501], [0.156, 1.497, 24.462], [8.922, 1.122, 20.315], [3.658, 8.123, 22.965], [7.151, 6.756, 24.444], [7.149, 3.831, 19.243], [3.62, 7.834, 20.792], [4.528, 2.123, 16.284], [0.179, 8.911, 17.119], [8.898, 6.712, 22.486], [7.161, 9.553, 24.507], [1.832, 4.977, 18.982], [3.668, 5.327, 20.614], [7.141, 0.019, 20.447], [1.906, 5.464, 24.074], [8.957, 7.766, 18.921], [7.152, 2.87, 22.998], [0.13, 2.54, 20.778], [7.259, 8.957, 19.038], [8.904, 5.464, 24.076], [1.84, 7.753, 18.88], [7.19, 7.831, 20.826], [5.409, 0.202, 24.09], [1.91, 1.459, 22.51], [0.13, 3.906, 19.212], [8.906, 9.241, 22.684], [1.91, 0.202, 24.087], [8.839, 4.934, 19.004], [1.923, 1.142, 20.324], [3.57, 8.941, 19.025], [6.88, 3.306, 17.127], [4.195, 8.508, 14.612], [1.878, 10.221, 18.779], [1.896, 2.446, 18.75], [10.299, 1.209, 16.111], [7.419, 5.372, 14.149], [5.412, 4.919, 18.79], [2.589, 10.474, 15.448], [7.083, 8.79, 16.928], [5.474, 10.404, 18.463], [1.815, 7.881, 15.606], [8.694, 1.664, 12.668], [5.454, 8.106, 16.106], [2.04, 1.958, 16.262], [10.349, 3.994, 17.122], [5.233, 4.362, 16.515], [5.699, 4.149, 14.81], [3.511, 2.549, 12.206], [6.648, 7.596, 14.496], [0.902, 7.048, 12.281], [5.366, 2.372, 18.852], [0.176, 9.06, 19.018], [9.149, 9.732, 15.84], [5.868, 1.206, 17.046], [3.474, 4.121, 17.101]]}, "structure_after_r2SCAN": {"cell_angstrom": [10.5, 10.5, 30.0], "elements": "Si O Si Si Si O O Si O O Si O O O O O Si O Si O O O O Si O Si Si O O O O Si O O O Si Si Si O O O Si Si Si Si O Si O O O O O O Si O O Si O O O O O O O O O Si O O Si O O Hf Hf O O O O Hf O Hf O O O O O O O Hf O O O O Hf Hf O O O Hf Hf O O Hf Hf O O O Hf O O O O O O O Hf Hf O Hf O O O O O O O O Hf O Hf O Hf Hf O O Hf O Hf O Hf O Hf Hf O O O O O Tb O O O O Tb O Nb Tb O Nb O O O O O Nb Tb Nb O", "tags": "000101000001100001110101011000110100001110110110101011000011010011101011212221211122111211212222122122212211221122212211112211121211211221221111111111111111111111111111", "positions_angstrom": [[4.517, 4.554, 6.474], [3.075, 4.313, 7.167], [4.161, 9.939, 6.491], [7.364, 0.562, 12.378], [8.043, 7.101, 6.556], [4.31, 0.61, 10.516], [4.951, 3.144, 5.817], [3.866, 0.668, 8.972], [1.1, 3.578, 8.834], [8.564, 9.489, 8.922], [5.426, 1.963, 6.834], [10.024, 0.67, 10.614], [2.078, 2.94, 14.416], [9.339, 2.092, 8.562], [1.422, 2.11, 6.726], [8.844, 5.83, 5.96], [1.598, 0.598, 7.307], [7.46, 9.691, 13.355], [4.396, 1.131, 12.041], [9.695, 8.766, 11.287], [9.036, 8.365, 6.618], [3.506, 6.562, 11.556], [6.899, 2.22, 7.4], [7.039, 8.103, 12.947], [2.257, 0.732, 8.786], [5.15, 6.502, 11.434], [9.01, 9.924, 10.404], [7.51, 6.721, 8.054], [4.508, 1.939, 8.188], [8.569, 0.456, 6.665], [0.353, 5.817, 15.622], [2.195, 6.066, 12.459], [5.689, 4.797, 7.58], [1.91, 4.489, 12.152], [2.621, 10.382, 6.271], [6.006, 6.187, 8.353], [9.541, 4.578, 6.675], [8.461, 1.982, 7.181], [5.904, 7.981, 11.814], [5.616, 6.159, 9.908], [7.548, 10.395, 10.937], [9.264, 9.726, 7.455], [2.083, 3.031, 12.826], [9.599, 4.904, 15.842], [1.624, 3.633, 7.281], [3.895, -0.016, 13.061], [3.766, 9.826, 14.507], [5.227, 0.574, 6.019], [5.867, 5.487, 12.427], [0.638, 4.596, 6.416], [0.812, 2.083, 12.386], [5.017, 7.252, 7.632], [2.449, 6.313, 13.993], [9.999, 7.796, 12.555], [9.304, 4.631, 8.309], [4.519, 5.859, 5.483], [5.155, 7.275, 6.006], [0.322, 10.137, 7.5], [5.971, 1.353, 12.468], [7.358, 0.696, 16.027], [6.736, 7.377, 5.622], [8.917, 3.704, 14.787], [4.384, 8.617, 5.584], [4.37, 9.854, 8.13], [10.28, 8.474, 14.02], [9.678, 3.314, 10.776], [9.923, 1.928, 11.628], [8.979, 3.137, 6.159], [5.086, 9.992, 15.529], [10.008, 3.449, 9.194], [5.301, 5.902, 16.061], [8.422, 7.174, 12.736], [3.383, 2.435, 22.753], [1.6, 6.043, 20.17], [8.626, 1.024, 22.267], [3.385, 1.063, 24.227], [1.636, 3.553, 22.45], [3.448, -0.389, 20.237], [-0.116, 2.438, 22.748], [6.922, 2.153, 20.578], [5.123, 0.718, 20.176], [8.235, 5.723, 16.046], [5.132, 1.024, 22.267], [3.381, 6.322, 24.198], [8.695, 9.861, 18.471], [-0.086, 7.466, 20.544], [5.198, 7.473, 18.71], [1.638, 8.81, 22.439], [5.134, 6.045, 20.135], [-0.15, 4.923, 20.486], [6.884, 3.883, 24.271], [6.804, 4.908, 20.449], [3.38, 3.88, 24.273], [-0.114, 7.693, 22.719], [5.132, 5.031, 23.837], [8.632, 3.55, 22.456], [8.603, 2.052, 18.463], [3.389, 9.119, 24.257], [8.636, -0.232, 23.845], [8.689, 2.252, 16.228], [5.131, 3.551, 22.461], [-0.114, 3.883, 24.266], [6.886, 7.689, 22.723], [3.282, 3.494, 18.945], [-0.117, 6.323, 24.191], [5.129, 6.278, 22.245], [3.357, 2.146, 20.574], [8.61, 6.028, 20.18], [5.141, 8.807, 22.442], [1.636, 6.282, 22.241], [3.524, 8.017, 16.841], [-0.121, -0.388, 20.258], [6.881, 1.065, 24.228], [-0.112, 9.12, 24.257], [-0.115, 1.064, 24.218], [8.646, 0.739, 20.064], [3.388, 7.69, 22.72], [6.881, 6.323, 24.199], [6.886, 3.455, 19.01], [3.356, 7.426, 20.546], [4.262, 1.762, 16.095], [-0.092, 8.562, 16.925], [8.628, 6.279, 22.242], [6.89, 9.12, 24.262], [1.569, 4.586, 18.757], [3.414, 4.926, 20.38], [6.873, -0.372, 20.243], [1.635, 5.031, 23.83], [8.699, 7.403, 18.718], [6.881, 2.437, 22.754], [-0.139, 2.13, 20.541], [6.992, 8.588, 18.836], [8.633, 5.031, 23.832], [1.575, 7.366, 18.638], [6.91, 7.417, 20.59], [5.138, -0.231, 23.846], [1.639, 1.026, 22.265], [-0.134, 3.514, 18.987], [8.636, 8.808, 22.44], [1.639, -0.231, 23.843], [8.577, 4.554, 18.771], [1.658, 0.742, 20.08], [3.294, 8.561, 18.801], [6.626, 2.992, 16.903], [4.027, 8.22, 14.397], [1.624, 9.837, 18.556], [1.64, 2.06, 18.516], [10.024, 0.894, 15.859], [7.115, 5.214, 14.123], [5.151, 4.567, 18.525], [2.386, 10.184, 15.244], [6.841, 8.483, 16.765], [5.201, 10.053, 18.266], [1.562, 7.588, 15.413], [8.638, 1.568, 12.638], [5.226, 7.802, 15.918], [1.763, 1.688, 16.037], [10.126, 3.643, 16.904], [4.965, 4.012, 16.269], [5.482, 3.716, 14.599], [3.476, 2.426, 12.213], [6.578, 7.505, 14.38], [0.73, 6.838, 12.099], [5.122, 2.018, 18.632], [-0.101, 8.67, 18.795], [8.842, 9.398, 15.642], [5.618, 0.884, 16.853], [3.215, 3.762, 16.891]]}, "notes_on_the_results": {"known_limit": "Where our DFT code holds a lanthanide's 4f shell in the core, it uses pslibrary's PAW files with an added f projector. That projector was set by agreement with VASP, so a repeat in VASP isn't wholly independent. "}, "run_times": ["melt and quench of 2 cells with the learned potential PET-MAD, 64 runs (168 atoms): 2,110 to 5,756 s each on 4 vCPUs (AMD EPYC, Intel Xeon).", "r²SCAN relaxation in our DFT code, 128 runs (168 atoms): 141 to 1,227 s each on 16 vCPUs (AMD EPYC, Intel Xeon).", "HSE06 single point in our DFT code, 4 runs (168 atoms): 643 to 1,823 s each on 16 vCPUs (AMD EPYC, Intel Xeon)."]}